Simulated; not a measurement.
{"formula": "Ca10V6O25", "space_group": "P-3", "property": "relaxed structure and formation energy", "method": {"name": "r²SCAN", "program": "dft", "known_error": "On oxides and halides in our tests, it missed measured formation enthalpies by 0.07 eV per atom and volumes by 1% on average. Its competing phases and elements may have used any of our builds. Put on one zero, their energies agreed within 0.13 meV per atom in nine of ten, but about one magnetic run in fifty ended in another state."}, "notes": ["A learned potential took the relaxation's first steps, and DFT finished it. No distortion of lower symmetry was looked for, except any that an order of spins or orbitals brings, so the crystal may be unstable against one.", "The hull is built from a list of measured and predicted phases of these elements, in the same method. Most of those were relaxed by a learned potential and then loosely by DFT, which in a few left the potential's cell as it was.", "In our tests the cohesive energies of 22 transition metals missed by 0.4 eV per atom on average, and a compound carries its elements' errors in proportion.", "A label such as Ca1 counts that element's sites, in the structure's order.", "The formation energy is relative to fcc Ca, bcc V and O₂ molecules.", "The relaxed crystal is itself among the listed phases, one from the Materials Project.", "In our tests on thirteen oxides of pentavalent V, the gap in r²SCAN was from 13% narrower than the measured one to 30% wider, and more often wider."], "values": {"formation_energy_eV_per_atom": -3.069, "energy_above_hull_meV_per_atom": 24, "cohesive_energy_eV_per_atom": 5.99, "band_gap_eV": 2.83, "gap_is_direct": false, "least_direct_gap_eV": 2.84, "density_g_per_cm3": 3.26, "volume_Å3_per_atom": 13.73, "magnetic_order": "none", "dimensions_of_bonding": 3, "is_polar": false, "nearest_neighbours_Å": {"V–O": 1.69, "Ca–O": 2.28}, "neighbours": {"Ca1": "9 O (3 at 2.38, 3 at 2.56 and 3 at 2.67 Å)", "Ca2": "6 O (3 at 2.31 and 3 at 2.37 Å) [distorted CaO₆ trigonal prism]", "Ca3": "7 O (5 at 2.28 to 2.46 and 2 at 2.78 to 3.04 Å) [1 more O at 3.37 Å]", "V": "4 O (1 at 1.69, 2 at 1.70 and 1 at 1.73 Å) [VO₄ tetrahedron, angles 103 to 113°]", "O1": "6 Ca at 2.78 Å", "O2": "1 V at 1.70 Å and 2 Ca at 2.39 and 2.41 Å", "O3 and O4": "1 V at 1.70 to 1.73 Å and 3 Ca at 2.28 to 2.67 Å", "O5": "1 V at 1.69 Å and 3 Ca (1 at 2.31, 1 at 2.38 and 1 at 3.04 Å)"}, "shortest_distances_of_other_pairs_Å": {"Ca–V": 3.09, "Ca–Ca": 3.36, "V–V": 3.95}, "lowest_mixture_of_other_formulas": [{"formula": "Ca3V2O8", "space_group": "R-3m", "share_of_atoms": 0.951, "formation_energy_eV_per_atom": -3.075, "structure_is_from": "the Materials Project"}, {"formula": "CaO", "space_group": "Fm-3m", "share_of_atoms": 0.049, "formation_energy_eV_per_atom": -3.219, "structure_is_from": "the Materials Project"}], "energy_above_that_mixture_meV_per_atom": 13}, "structure": {"cell": {"a": 9.799, "c": 6.771}, "sites": [["Ca", "2d", "1/3", "2/3", 0.0164], ["Ca", "2d", "1/3", "2/3", 0.5208], ["Ca", "6g", 0.0122, 0.2411, 0.2288], ["V", "6g", 0.0273, 0.6255, 0.2596], ["O", "1a", 0, 0, 0], ["O", "6g", 0.0681, 0.7638, 0.4368], ["O", "6g", 0.1035, 0.7362, 0.052], ["O", "6g", 0.1297, 0.5256, 0.289], ["O", "6g", 0.1691, 0.4966, 0.7612]], "relaxed_in": "r²SCAN", "before_relaxation": {"source": "a calculated one from the Materials Project", "space_group": "P-3", "cell": {"a": 10.025, "c": 6.804}, "sites": [["Ca", "2d", "1/3", "2/3", 0.0082], ["Ca", "2d", "1/3", "2/3", 0.5135], ["Ca", "6g", 0.0183, 0.2454, 0.2278], ["V", "6g", 0.0266, 0.6245, 0.2589], ["O", "1a", 0, 0, 0], ["O", "6g", 0.0738, 0.7597, 0.4453], ["O", "6g", 0.0979, 0.7403, 0.0526], ["O", "6g", 0.1332, 0.5281, 0.2754], ["O", "6g", 0.1682, 0.4996, 0.7563]]}}, "notes_on_the_results": {"notes": ["Through its 9 O, Ca1 shares faces with 2 Ca, edges with 6 Ca and 3 V, and corners with 3 V. Through its 6 O, Ca2 shares faces with 2 Ca, and corners with 6 Ca (Ca–O–Ca 105 to 124°) and 6 V. Through its 7 O, Ca3 shares edges with 4 Ca and 1 V, and corners with 7 Ca and 4 V. Through its 4 O, V shares edges with 2 Ca, and corners with 7 Ca.", "The crystal lies 24 meV per atom above another structure of this formula, one from the Materials Project in space group P-6. That structure has a formation energy of −3.093 eV per atom and 14.3 Å³ per atom, and is listed with 41 atoms in its primitive cell. On its own mesh of k-points, that structure's gap is 2.7 eV in r²SCAN.", "No moments survive from a start with parallel spins.", "The band gap is indirect, from Γ to A. The least direct gap lies at A."]}, "run_times": {"relaxation_and_ground_state": ["The learned potential PET-OMat, first guess at the structure, which DFT may not use (41 atoms): 11 s on 4 vCPUs (Intel Xeon).", "r²SCAN single point, 2 runs (41 atoms): 14 s (72 k-points) and 15 s (24 k-points, spin-polarised) on 16 vCPUs (AMD EPYC).", "r²SCAN relaxation (41 atoms, 24 k-points, 7 steps): 20 s on 16 vCPUs (AMD EPYC).", "r²SCAN single point with band energies, 2 runs (41 atoms, 24 k-points): 11 s (bands at 6 k-points) and 14 s (bands at 20 k-points) on 16 vCPUs (AMD EPYC).", "Together these used 20 vCPU-minutes."]}}